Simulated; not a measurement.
{"formula": "La4IrSn", "space_group": "C2/c", "property": "plasma frequency and Fermi velocity", "method": {"name": "r²SCAN", "program": "The DFT code and BoltzTraP2 26.3.1", "known_error": "In our tests on 28 metals, its plasma frequencies missed the measured ones by 13% in the median and were mostly too high, most of all in the magnets Fe and FeSn, at 1.7 and 2.6 times the measured."}, "notes": ["BoltzTraP2 interpolated the bands from 1257 irreducible k-points. The sums over the Fermi surface are at 300 K, without spin–orbit coupling. The plasma frequency is Drude's, unscreened. All electrons are taken to have one mean free path λ, which isn't calculated. Correlations that make electrons heavier are left out."], "structure": {"cell": {"a": 16.223, "b": 5.96, "c": 8.246, "beta": 105.62}, "sites": [["La", "8f", 0.0774, 0.1509, 0.9373], ["La", "8f", 0.1795, 0.3703, 0.638], ["Ir", "4c", 0.25, 0.25, 0], ["Sn", "4e", 0, 0.353, 0.25]], "relaxed_in": "r²SCAN", "starting_structure": "a calculated one from the Alexandria database"}, "values": {"plasma_frequency_eV": 2.02, "rms_fermi_velocity_1e5_m_per_s": 2.44, "resistivity_times_mean_free_path_1e-16_ohm_m2": 32.2, "lowest_plasma_frequency_eV": 1.34, "highest_plasma_frequency_eV": 2.66, "resistivity_times_mean_free_path_along_best_axis_1e-16_ohm_m2": 20.8, "resistivity_times_mean_free_path_along_worst_axis_1e-16_ohm_m2": 59.9}, "ground_state": {"method": "r²SCAN", "program": "dft", "energy_above_hull_meV_per_atom": 95, "magnetic_order": "none"}, "notes_on_the_results": {"notes": ["The plasma frequency is 2.66 eV along a, 1.85 along b and 1.34 normal to the ab plane, with a root mean square of 2.02. On their own k-mesh, these sums have 0.84 states per eV and atom at the Fermi level.", "The resistivity times λ is 20.8 × 10⁻¹⁶ Ω m² along a, 35.0 along b and 59.9 normal to the ab plane, with a harmonic mean of 32.2."]}, "run_times": {"this_property": ["r²SCAN single point with band energies, 7 runs (12 atoms, 135 k-points): from 27 s (bands at 168 k-points) to 2.1 min (bands at 1,257 k-points) on 16 vCPUs (Intel Xeon), summing to 7.0 min.", "BoltzTraP2, band interpolation and Boltzmann transport, 4 runs (12 atoms): from 3 s (7 bands, 64 irreducible k-points) to 8 s (9 bands, 1,257 irreducible k-points) on 4 vCPUs (AMD EPYC), summing to 17 s.", "Together these used 1.9 vCPU-hours."]}}